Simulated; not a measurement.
{"formula": "BaSi6", "space_group": "Im-3m", "property": "optical response and colour of a metal", "method": {"name": "r²SCAN", "program": "dft", "known_error": "In our tests on 21 metals, its reflectance near 633 nm missed the measured one by 4 percentage points in the median, but by 19 to 28 in copper, TiN and AuAl₂, and in an earlier test by 38 in VN."}, "notes": ["The spectrum is that of independent particles, without local fields or spin–orbit coupling. The free electrons' damping isn't calculated, but taken as 0.1 eV. The transitions between bands are smeared by 0.1 eV, and their lifetimes, which would smooth peaks and dips, are left out.", "A reflectance is a flat surface's at normal incidence, and the colour is that of its mirror reflection in daylight. They and ε are means over polarisations. The film is free-standing and has that mean ε, and the sunlight is AM1.5G. The sphere is far smaller than the wavelength, and a value for a range is a mean over photon energy. The dip is the lowest clear local minimum from 390 to 750 nm, and its place is only rough.", "The lowest plasmon is taken as the first energy at which ε₁ rises through zero with an ε₂ under 2, or under 5 if that zero is sharp. The strongest peak of energy loss can lie far higher. Over 8 eV ε₁ often grazes zero, so the plasmon can be many eV wide, and another zero could have counted. Its energy hasn't been tested against measurement."], "values": {"unscreened_plasma_energy_of_free_electrons_eV": 4.07, "lowest_plasmon_eV": 13.83, "interband_onset_eV": null, "reflectance_percent": {"450 nm": 44, "550 nm": 34, "633 nm": 26, "650 nm": 24}, "permittivity_at_633_nm": {"ε1": 7.3, "ε2": 4.5}, "dip_in_reflectance": {"wavelength_nm": 670, "reflectance_percent": 23}, "interband_ε2": {"0.5 eV": 22, "0.75 eV": 20, "1 eV": 17, "1.25 eV": 15, "1.5 eV": 12, "2 eV": 4.5, "3 eV": 33, "5 eV": 9.7}, "colour_CIELAB": {"L*": 64, "a*": 0, "b*": -15, "C*": 15}, "sunlight_absorbed_by_an_opaque_piece_percent": 54, "daylight_through_a_10_nm_film_percent": 47, "absorption_of_a_small_sphere_in_water_um2_per_um3": {"400 to 700 nm": 6.7, "700 to 1350 nm": 11}, "mean_interband_ε2_from_800_to_2500_nm": 17}, "structure": {"cell": {"a": 6.744}, "sites": [["Ba", "2a", 0, 0, 0], ["Si", "12d", 0.25, 0, 0.5]], "relaxed_in": "r²SCAN", "starting_structure": "a calculated one from the Alexandria database"}, "ground_state": {"method": "r²SCAN", "program": "dft", "energy_above_hull_meV_per_atom": 76, "magnetic_order": "none"}, "notes_on_the_results": {"notes": ["The mean ε₁ first rises through zero at 1.68 eV, but with an ε₂ of 7.1 that is too damped to count as a plasmon. The lowest zero that is sharp, or has little loss, is the plasmon at 13.83 eV.", "Up to 8 eV, the mean ε₂ of the transitions between bands has a local peak of 31 at 3.0 eV. It is already over 1 at 0.3 eV, the lowest energy that is looked at, so no onset is given. A clear window, in which it stays under 1 just above the plasmon, is looked for only where the plasmon lies under 5 eV.", "Between 0.5 and 5 eV, a small sphere of it in water absorbs with its most prominent peak at 1.68 eV, where its cross-section for each volume is 20 μm² per μm³ and ε is −0.06 + 7.2i. By 5 eV that cross-section has risen further, to 50. The sphere's plasmon needs ε₁ near −3.5 and a small ε₂."]}, "run_times": {"this_property": ["r²SCAN single point with independent-particle optics (7 atoms, 8×8×8 k-mesh, 68 bands, k·p interpolation between the k-points): 21 s on 4 vCPUs (Intel Xeon)."]}}